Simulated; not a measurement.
{"formula": "AgInGa4Te8", "space_group": "C2", "property": "band gap under pressure", "method": {"name": "r²SCAN+rVV10, from cells of slightly less and more volume with the shape and atoms relaxed, at 0 K", "program": "dft", "known_error": "In our tests of r²SCAN on nine mostly stiff crystals without moments, the gap's dE/d ln V was on average 1.0 eV from the measured one and its dE/dP 7 meV per GPa, though a soft crystal's error per GPa can be many times that."}, "notes": ["The slopes leave out spin–orbit coupling, which can change them.", "The remaining notes are on the crystal's structure and ground state.", "r²SCAN+rVV10 puts Cu's and Ag's filled d levels too high, so such a compound's gap is typically 0.6 to 1.1 eV too narrow, and can close.", "With spin–orbit coupling a gap in r²SCAN+rVV10 is usually too narrow, so it needn't be nearer the real one than the gap without."], "caution": "Some of these results are doubtful; see the notes after them.", "structure": {"cell": {"a": 8.652, "b": 11.828, "c": 8.65, "beta": 90.25}, "sites": [["Ag", "2a", 0, 0, 0], ["In", "2b", 0, 0.5052, 0.5], ["Ga", "2a", 0, 0.5145, 0], ["Ga", "2b", 0, 0.99, 0.5], ["Ga", "4c", 0.2379, 0.7528, 0.2463], ["Te", "4c", 0.0079, 0.366, 0.2352], ["Te", "4c", 0.0204, 0.8635, 0.7429], ["Te", "4c", 0.2319, 0.1395, 0.4861], ["Te", "4c", 0.2452, 0.6398, 0.9879]], "relaxed_in": "r²SCAN+rVV10", "starting_structure": "a guess, made by putting other elements into another crystal's structure, and relaxing or resizing it with learned potentials"}, "values": {"gap_slope_with_pressure_meV_per_GPa": null, "gap_slope_with_log_volume_eV": null, "least_direct_gap_slope_with_log_volume_eV": -0.85, "hydrostatic_bulk_modulus_GPa": 33.6}, "ground_state": {"method": "r²SCAN+rVV10", "program": "dft", "energy_above_hull_meV_per_atom": 0, "band_gap_eV": 0.57, "band_gap_with_spin_orbit_eV": 0.39, "magnetic_order": "none"}, "notes_on_the_results": {"notes": ["With 2% less and more volume (steps of 0.02 in ln V), and the shape and atoms relaxed, the pressure changes by +0.71 and −0.64 GPa, which is a bulk modulus of 33.6 GPa. Each 1% of volume changes a by 0.37%, b by 0.25% and c by 0.37%, and the angles too.", "The r²SCAN+rVV10 gap changes by +7 meV when squeezed and by −19 meV when stretched. Those make no single slope, as the bottom of the conduction bands moves to another k-point when squeezed. The squeezed side alone gives a dE/d ln V of −0.37 eV and the stretched side −0.94, and neither counts as a result.", "The least direct gap changes by +15 meV when squeezed and by −19 meV when stretched, so its dE/d ln V is −0.85 eV and its dE/dP is 25.4 meV per GPa.", "A slope of under 1 eV in the volume is within the method's error, so even its sign is unsure."]}, "run_times": {"this_property": ["r²SCAN+rVV10 relaxation in a fixed cell, 9 runs (14 atoms, 96 k-points): from 21 s (1 step) to 62 s (5 steps) on 16 vCPUs (AMD EPYC), summing to 6.4 min.", "r²SCAN+rVV10 single point with band energies, 3 runs (14 atoms, 63 k-points): from 17 s (bands at 32 k-points) to 21 s (bands at 50 k-points) on 16 vCPUs (AMD EPYC), summing to 58 s.", "Together these used 2.0 vCPU-hours."]}}